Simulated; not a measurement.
{"series": "Exchange of hydroxide, oxide or water for C₄H₆O₆, to give B(III) with 1 × L-tartrate, at a net charge of q", "what_changes": "the net charge q, by protons", "about": "These values are gathered from the members' own records, and the series may have further members that aren't given here. A pair of members is compared in the methods that have both. The methods disagree on it if two put it in opposite orders, each by more than any stated margin, and it's otherwise too close to tell if one is within that margin. Signs are counted likewise. A percentage is null where the mean size is within the margin. Agreement between methods doesn't show that they're right.", "quantities": [{"quantity": "log₁₀ K of exchange, with 12 outer waters", "methods_and_checks": ["Single points in def2-TZVPD and SMD water, with any CCSD(T) in a local approximation (DLPNO) and near its basis limit, on B3LYP-D4's structures and vibrations of the lowest forms that a learned potential proposed, at 25 °C. Any CCSD(T) has ωB97M-V's outer waters. All methods share their arrangements, which scatter by about 6 kJ/mol a solute, so small differences between members may be chance. We found too few measured constants of this sort to check it. As a rough guide, this is the check of our binding constants. Against 553 binding constants that were measured, or follow from measured constants, ωB97M-V's values with 12 outer waters were 2.5 powers of ten off on average (50% of their mean size), with a mean error of +1.8."], "members": [{"member": "q = 0", "note": "[B(OH)₃] + C₄H₆O₆ ⇌ [B(C₄H₄O₆)(OH)] + 2 H₂O.", "ωB97M-V": -1.8, "PBE0-D3(BJ)": -1.4, "r²SCAN-D4": -2.2, "CCSD(T)": -1.0}, {"member": "q = −1", "note": "[B(OH)₄]⁻ + C₄H₆O₆ ⇌ [B(C₄H₄O₆)(OH)₂]⁻ + 2 H₂O.", "ωB97M-V": 7.7, "PBE0-D3(BJ)": 8.0, "r²SCAN-D4": 6.3, "CCSD(T)": 8.3}], "agreement": {"margin": 0.5, "all methods": {"on_each_member's_sign": {"agree": 2, "disagree": 0}, "on_each_pair's_order": {"agree": 1, "disagree": 0}}, "PBE0-D3(BJ) against ωB97M-V": {"on_each_member's_sign": {"agree": 2, "disagree": 0}, "on_each_pair's_order": {"agree": 1, "disagree": 0}, "mean_difference": 0.35, "mean_absolute_difference_as_percent_of_the_mean_size": 7.4, "mean_absolute_difference_in_changes_between_members_as_percent_of_their_mean_size": 1.1}, "r²SCAN-D4 against ωB97M-V": {"on_each_member's_sign": {"agree": 2, "disagree": 0}, "on_each_pair's_order": {"agree": 1, "disagree": 0}, "mean_difference": -0.9, "mean_absolute_difference_as_percent_of_the_mean_size": 18.9, "mean_absolute_difference_in_changes_between_members_as_percent_of_their_mean_size": 10.5}, "CCSD(T) against ωB97M-V": {"on_each_member's_sign": {"agree": 2, "disagree": 0}, "on_each_pair's_order": {"agree": 1, "disagree": 0}, "mean_difference": 0.7, "mean_absolute_difference_as_percent_of_the_mean_size": 14.7, "mean_absolute_difference_in_changes_between_members_as_percent_of_their_mean_size": 2.1}}}, {"quantity": "log₁₀ K of exchange, with no outer waters", "methods_and_checks": ["Single points in def2-TZVPD and SMD water, with any CCSD(T) in a local approximation (DLPNO) and near its basis limit, on B3LYP-D4's structures and vibrations of the lowest forms that a learned potential proposed, at 25 °C. Each species' form was chosen by ωB97M-V, allowing for outer waters, and so needn't be its lowest without them, or in another method. We found too few measured constants of this sort to check it. As a rough guide, this is the check of our binding constants. Against 553 binding constants that were measured, or follow from measured constants, ωB97M-V's values with no outer waters were 9.3 powers of ten off on average (185% of their mean size), with a mean error of +9.3."]}, {"quantity": "the product's shortest bond from the centre to that ligand, in Å", "methods_and_checks": ["B3LYP-D4 in C-PCM water, with no outer waters. Each species' form was chosen by ωB97M-V, allowing for outer waters, and so needn't be its lowest without them, or in another method."], "members": [{"member": "q = 0", "note": "In [B(C₄H₄O₆)(OH)].", "B3LYP-D4": 1.38}, {"member": "q = −1", "note": "In [B(C₄H₄O₆)(OH)₂]⁻.", "B3LYP-D4": 1.502}]}]}